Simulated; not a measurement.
{"formula": "CdZn2S3", "space_group": "Cc", "property": "Raman spectrum", "method": {"name": "harmonic modes at Γ, from force constants, Born charges and Raman tensors by perturbation theory in r²SCAN, with Placzek's formula for a powder's areas at 532 nm and 300 K, off resonance", "program": "The DFT code, with our own scripts for the modes, their symmetries and their areas", "known_error": "In our tests on 40 insulators, half of 110 measured Raman lines were met within 1.4%, and nine in ten within 7%; the line of largest area was the one that is measured strongest in 8 of 10 crystals (whose spectra we took from memory), and no efficiency was set against a measured one."}, "notes": ["Strongest means of largest area. Widths aren't calculated, and a narrow line may stand taller.", "Only a few kinds of bond are examined in naming a mode's motion, so it may also stretch others.", "Stability away from Γ wasn't calculated.", "The remaining notes are on the crystal's structure and ground state.", "The gap in r²SCAN is typically 20 to 30% too narrow, by our tests."], "caution": "Some of these results are doubtful; see the notes after them.", "values": {"lines_allowed_by_symmetry": 33, "strongest_line_cm-1": 293, "strongest_line_percent_of_area": 20, "strongest_line_efficiency_1e-9_per_cm_per_sr": 42, "total_efficiency_1e-9_per_cm_per_sr": 210, "lines": [{"frequency_cm-1": 55, "symmetry": "A″", "area_percent_of_strongest": "<1", "kinetic_energy_and_motion": "Cd 65%, Zn 18%, S 17%"}, {"frequency_cm-1": 57, "symmetry": "A′", "area_percent_of_strongest": 7, "kinetic_energy_and_motion": "Cd 56%, Zn 26%, S 19%"}, {"frequency_cm-1": 68, "symmetry": "A″", "area_percent_of_strongest": 4, "kinetic_energy_and_motion": "Cd 58%, Zn 26%, S 15%"}, {"frequency_cm-1": 73, "symmetry": "A′", "area_percent_of_strongest": 55, "kinetic_energy_and_motion": "Cd 44%, Zn 40%, S 16%"}, {"frequency_cm-1": 82, "symmetry": "A′", "area_percent_of_strongest": 40, "kinetic_energy_and_motion": "Zn 58%, Cd 27%, S 15%"}, {"frequency_cm-1": 87, "symmetry": "A″", "area_percent_of_strongest": 6, "kinetic_energy_and_motion": "Zn 70%, S 16%"}, {"frequency_cm-1": 96, "symmetry": "A″", "area_percent_of_strongest": 17, "kinetic_energy_and_motion": "Zn 47%, Cd 41%"}, {"frequency_cm-1": 101, "symmetry": "A′", "area_percent_of_strongest": 6, "kinetic_energy_and_motion": "Zn 61%, Cd 25%"}, {"frequency_cm-1": 108, "symmetry": "A′", "area_percent_of_strongest": 6, "kinetic_energy_and_motion": "Zn 73%"}, {"frequency_cm-1": 110, "symmetry": "A″", "area_percent_of_strongest": 3, "kinetic_energy_and_motion": "Zn 75%"}, {"frequency_cm-1": 165, "symmetry": "A″", "area_percent_of_strongest": "<1", "kinetic_energy_and_motion": "Zn 65%, Cd 31%"}, {"frequency_cm-1": 169, "symmetry": "A′", "area_percent_of_strongest": 21, "kinetic_energy_and_motion": "Zn 71%, Cd 23%"}, {"frequency_cm-1": 174, "symmetry": "A″", "area_percent_of_strongest": "<1", "kinetic_energy_and_motion": "Zn 84%"}, {"frequency_cm-1": 174, "symmetry": "A′", "area_percent_of_strongest": 5, "kinetic_energy_and_motion": "Zn 82%"}, {"frequency_cm-1": 184, "symmetry": "A″", "area_percent_of_strongest": "<1", "kinetic_energy_and_motion": "Zn 90%"}, {"frequency_cm-1": 251, "symmetry": "A′", "area_percent_of_strongest": 33, "kinetic_energy_and_motion": "S 74%, Zn 17%"}, {"frequency_cm-1": 256, "symmetry": "A′", "area_percent_of_strongest": 33, "kinetic_energy_and_motion": "S 70%, Zn 25%; stretches Zn–S"}, {"frequency_cm-1": 257, "symmetry": "A″", "area_percent_of_strongest": 28, "kinetic_energy_and_motion": "S 72%, Zn 21%; stretches Zn–S"}, {"frequency_cm-1": 267, "symmetry": "A″", "area_percent_of_strongest": "<1", "kinetic_energy_and_motion": "S 81%"}, {"frequency_cm-1": 270, "symmetry": "A′", "area_percent_of_strongest": 16, "kinetic_energy_and_motion": "S 82%"}, {"frequency_cm-1": 278, "symmetry": "A′", "area_percent_of_strongest": 36, "kinetic_energy_and_motion": "S 85%; stretches Zn–S"}, {"frequency_cm-1": 278, "symmetry": "A″", "area_percent_of_strongest": 10, "kinetic_energy_and_motion": "S 89%"}, {"frequency_cm-1": 283, "symmetry": "A″", "area_percent_of_strongest": 4, "kinetic_energy_and_motion": "S 87%; stretches Zn–S"}, {"frequency_cm-1": 287, "symmetry": "A″", "area_percent_of_strongest": "<1", "kinetic_energy_and_motion": "S 90%; stretches Zn–S"}, {"frequency_cm-1": 291, "symmetry": "A′", "area_percent_of_strongest": 9, "kinetic_energy_and_motion": "S 85%; stretches Zn–S"}, {"frequency_cm-1": 293, "symmetry": "A′", "area_percent_of_strongest": 100, "kinetic_energy_and_motion": "S 89%; stretches Zn–S"}, {"frequency_cm-1": 309, "symmetry": "A′", "area_percent_of_strongest": 7, "kinetic_energy_and_motion": "S 94%; stretches Zn–S"}, {"frequency_cm-1": 310, "symmetry": "A″", "area_percent_of_strongest": "<1", "kinetic_energy_and_motion": "S 92%; stretches Zn–S"}, {"frequency_cm-1": 316, "symmetry": "A″", "area_percent_of_strongest": 7, "kinetic_energy_and_motion": "S 94%; stretches Zn–S"}, {"frequency_cm-1": 321, "symmetry": "A′", "area_percent_of_strongest": 2, "kinetic_energy_and_motion": "S 90%; stretches Zn–S"}, {"frequency_cm-1": 322, "symmetry": "A″", "area_percent_of_strongest": 4, "kinetic_energy_and_motion": "S 94%; stretches Zn–S"}, {"frequency_cm-1": 326, "symmetry": "A′", "area_percent_of_strongest": 26, "kinetic_energy_and_motion": "S 90%; stretches Zn–S"}, {"frequency_cm-1": 328, "symmetry": "A″", "area_percent_of_strongest": 18, "kinetic_energy_and_motion": "S 90%; stretches Zn–S"}], "optical_modes_by_where_symmetry_allows_them": {"Raman and infrared": "16A′ + 17A″"}, "mean_electronic_permittivity": 5.48}, "structure": {"cell": {"a": 6.787, "b": 11.804, "c": 6.76, "beta": 109.08}, "sites": [["Cd", "4a", 0, 0.0869, 0], ["Zn", "4a", 0.0004, 0.417, 0.0028], ["Zn", "4a", 0.0017, 0.2547, 0.5038], ["S", "4a", 0.1053, 0.4185, 0.3696], ["S", "4a", 0.1357, 0.2625, 0.8717], ["S", "4a", 0.1386, 0.0947, 0.3946]], "relaxed_in": "r²SCAN", "starting_structure": "a calculated one from the Alexandria database"}, "ground_state": {"method": "r²SCAN", "program": "dft", "energy_above_hull_meV_per_atom": 10, "magnetic_order": "none"}, "notes_on_the_results": {"notes": ["In the vibration at 293 cm⁻¹, with the largest move of an atom taken as 0.1 Å, the first-order changes of length include −0.07 to +0.09 Å for Zn–S (2.33 to 2.36 Å long, and changing most at 2.33) and −0.08 to −0.03 Å for Cd–S (2.52 to 2.53 Å long).", "With a least direct gap of only 2.18 eV in r²SCAN, the Raman strengths are rough, and in our test a gap of 1.2 eV gave ZnO the wrong strongest line. They grow fast as a gap narrows, so any error in the gap shows in them, and a laser of 2.33 eV that is near the real gap, or above it, gives other strengths, by resonance.", "Polar modes are given at their transverse frequencies, with only the Raman area that is scattered within about 15 cm⁻¹ of those. Their longitudinal and oblique waves scatter at other frequencies, up to 337 cm⁻¹, and are left out of the lines, the total and the shares."]}, "run_times": {"this_property": ["r²SCAN DFPT Γ-point phonons, permittivity and Born charges with their ground state (12 atoms, 4×4×4 k-mesh, further k-points of its own for the field's response): 87 s on 16 vCPUs (AMD EPYC).", "r²SCAN DFPT Raman tensors and χ⁽²⁾ with their ground state (12 atoms, 4×4×4 k-mesh, 6×6×6 k-mesh for the density and further k-points of its own for the field's response): 7.1 min on 16 vCPUs (AMD EPYC).", "Together these used 2.3 vCPU-hours."]}}